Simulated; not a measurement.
{"formula": "MnRu5Ir6", "space_group": "Cmmm", "property": "magnetic ground state among collinear orders", "method": {"name": "r²SCAN", "program": "dft", "known_error": "On metals of V to Ni other than oxides and halides in our tests, it told rightly whether a magnet has a net moment or is an antiferromagnet in 82 of 96, made strong magnets' net moments 14% too large on average, and gave moments to 13 of 22 that have no magnetic order. Its competing phases and elements may have used any of our builds. Put on one zero, their energies agreed within 0.13 meV per atom in nine of ten, but about one magnetic run in fifty ended in another state."}, "notes": ["The moments are spins alone, and a site's is that within a sphere whose radius is about 0.4 of its atom's shortest bond.", "A label such as Ru2 counts that element's sites, in the structure's order.", "The values with spin–orbit coupling rest on a further run, with no atom moved and the spins started along c. All the others leave it out.", "Plain r²SCAN's moments in the antiferromagnetic metals that we tested were about right where the measured ones are large, but 1 to 2 μB too high where those are about 2 μB or less. Plain r²SCAN also gives moments, small or large, to many metals that have no magnetic order."], "caution": "Some of these results are doubtful; see the notes after them.", "values": {"magnetic_order": "antiferromagnetic", "kind_of_order_is_decided_in_this_method": true, "net_moment_μB_per_formula_unit": 0.0, "site_moments_μB": {"Mn": [3.56, -3.56], "Ru2": [0.24, -0.24], "Ir1": [0.06, -0.06]}, "with_spin_orbit": {"sizes_of_spin_moments_μB": {"Mn": 3.55, "Ru": {"from": 0.0, "to": 0.22}}}, "without_it_on_the_same_k_points": {"sizes_of_spin_moments_μB": {"Mn": 3.56, "Ru": {"from": 0.0, "to": 0.24}}}, "list_of_orders": [{"order": "the ground state's order (spins opposed in none of the Mn–Mn pairs at 3.81 Å, all at 6.03 Å and all at 7.63 Å)", "energy_meV_per_magnetic_atom": -27}, {"order": "spins opposed in none of the Mn–Mn pairs at 3.81 Å, none at 6.03 Å and all at 7.63 Å", "energy_meV_per_magnetic_atom": -23}, {"order": "spins opposed in all of the Mn–Mn pairs at 3.81 Å, half at 6.03 Å and all at 7.63 Å", "energy_meV_per_magnetic_atom": -18.1}, {"order": "spins opposed in all of the Mn–Mn pairs at 3.81 Å, half at 6.03 Å and none at 7.63 Å", "energy_meV_per_magnetic_atom": -3.4}, {"order": "parallel spins", "energy_meV_per_magnetic_atom": 0}]}, "structure": {"cell": {"a": 3.809, "b": 11.464, "c": 7.619}, "sites": [["Mn", "2a", 0, 0, 0], ["Ru", "2d", 0, 0, 0.5], ["Ru", "4i", 0, 0.3285, 0], ["Ru", "4j", 0, 0.3327, 0.5], ["Ir", "4l", 0, 0.5, 0.2532], ["Ir", "8n", 0, 0.1669, 0.2501]], "relaxed_in": "r²SCAN", "starting_structure": "a calculated one from the Alexandria database"}, "ground_state": {"method": "r²SCAN", "program": "dft", "energy_above_hull_meV_per_atom": 39}, "notes_on_the_results": {"notes": ["By their coarse meshes of k-points, the list's energies can be several meV off.", "Spins are parallel out to 3.81 Å, and opposed in all of the Mn–Mn pairs at 6.04 Å and in half at 7.62 Å.", "This is the lowest state found from six collinear starts. The list's distances and energies, per Mn, are from rougher runs with fewer k-points, on the structure relaxed from parallel spins. With the two compared states relaxed and with the full k-points, this state lies 29 meV per Mn below parallel spins. The list leaves out further states, from +30 up.", "By our own fit to the orders' energies, the couplings compete. So a non-collinear order, which this search leaves out, may be lower."]}}